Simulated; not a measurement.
{"formula": "C9H8N2S", "space_group": "P4_3", "property": "band gap", "method": {"name": "HSE06, without phonons or spin–orbit coupling, but for the values that name the coupling", "program": "dft", "known_error": ""}, "notes": ["HSE06's band edges were sought on its k-mesh, at points where the ground state's bands lie at or near their edges, and where its own levels pointed to a narrower gap. So a place that symmetry doesn't fix is usually taken from those bands, and is only rough.", "Coordinates of k are in the reciprocal axes of the conventional cell."], "values": {"band_gap_eV": 3.56, "gap_type": "indirect, but nearly direct", "valence_top_at": "near k = (0.5, 0.5, 0.33)", "conduction_bottom_at": "near k = (0.45, 0.01, 0.46)", "least_direct_gap_eV": 3.58, "least_direct_gap_at": "near k = (0.5, 0, 0.42)", "band_gap_with_spin_orbit_eV": 3.56}, "structure": {"cell": {"a": 11.83, "c": 5.66}, "sites": [["C", "4a", -0.0031, 0.3384, 0.0079], ["C", "4a", 0.0026, 0.2108, 0.5964], ["C", "4a", 0.0764, 0.8143, 0.2707], ["C", "4a", 0.079, 0.7496, 0.4764], ["C", "4a", 0.077, 0.3645, 0.8336], ["C", "4a", 0.0782, 0.2995, 0.6266], ["C", "4a", 0.1566, 0.4578, 0.8677], ["C", "4a", 0.1682, 0.5182, 0.0718], ["C", "4a", 0.2927, 0.5751, 0.75], ["H", "4a", 0.0074, 0.612, 0.6687], ["H", "4a", 0.0048, 0.1612, 0.4352], ["H", "4a", 0.1357, 0.8829, 0.2459], ["H", "4a", 0.1404, 0.7678, 0.6136], ["H", "4a", 0.1246, 0.5095, 0.2381], ["H", "4a", 0.139, 0.3191, 0.4892], ["H", "4a", 0.307, 0.414, 0.4332], ["H", "4a", 0.3746, 0.6082, 0.4405], ["N", "4a", 0.2276, 0.4907, 0.6853], ["N", "4a", 0.3697, 0.6267, 0.614], ["S", "4a", 0.2696, 0.6214, 0.0402]], "relaxed_in": "r²SCAN+rVV10", "starting_structure": "a measured one from the Crystallography Open Database"}, "ground_state": {"method": "r²SCAN+rVV10", "program": "dft", "energy_above_hull_meV_per_atom": 196, "band_gap_eV": 2.84, "magnetic_order": "none"}, "notes_on_the_results": {"notes": ["At their nearest, the two edges' k-points lie 0.30 Å⁻¹ apart.", "Spin–orbit coupling doesn't change the gap in r²SCAN on this structure, and so is taken not to change HSE06's.", "The remaining notes are on the crystal's structure and ground state.", "Its volume ends 6% smaller than in the measured structure from which it began. The calculation leaves out thermal and zero-point expansion."]}, "run_times": {"this_property": ["HSE06 single point with band energies (80 atoms, 12 k-points, bands at 5 k-points): 58 s on 32 vCPUs (Intel Xeon).", "r²SCAN single point, 2 runs (80 atoms): 11 s (12 k-points) and 38 s (72 k-points) on 16 vCPUs (Intel Xeon).", "r²SCAN single point with band energies, 3 runs (80 atoms, 12 k-points): from 19 s (bands at 26 k-points) to 93 s (bands at 38 k-points) on 16 vCPUs, summing to 2.5 min.", "r²SCAN+SOC single point with band energies (80 atoms, 12 k-points, with a search for the band edges over many further k-points): 5.5 min on 16 vCPUs (Intel Xeon).", "Together these used 2.9 vCPU-hours.", "Of these, the runs added for a study of the band edges with spin–orbit coupling (methods run: r²SCAN, r²SCAN+SOC) used 2.4 vCPU-hours.", "A calculation may also rest on runs that weren't added for it."]}}